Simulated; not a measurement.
{"formula": "Bi2FeHfO6", "space_group": "P2_1/c", "property": "electric field gradients and quadrupole couplings", "method": {"name": "r²SCAN+U (U = 2.5 eV on Fe)", "program": "dft", "known_error": "In our tests on 74 crystals, none a known magnet or with a U, 83 quadrupole couplings lay typically 10% from the measured ones, but small ones can be far off, and in four salts with nearly degenerate d orbitals Fe's Mössbauer splittings were mostly 1.6 to 3 times too large."}, "notes": ["The gradients are for atoms at rest. Vzz is the tensor's principal value of largest size. A coupling is the size of eQVzz/h, for the isotope's tabulated quadrupole moment Q (Stone, IAEA, INDC(NDS)-0833, 2021, and for Bi arXiv:2503.19488). A site's number counts its element's sites in the structure's order. The gradients are calculated with harder PAW data than usual, which can change the gradients at elements other than Bi by about a tenth.", "Spin–orbit coupling is left out, which can move the gradients at and beside Bi and Hf. In our tests it moved some heavy elements' by next to nothing, and Bi's in Bi₂Se₃ by over half.", "The gradients are those of the magnetic state, whose order, uneven filling of the orbitals or slight distortion can give a site a gradient or an asymmetry that the structure's symmetry forbids. Where it makes a site's atoms differ, the largest is given. An NQR line leaves out the hyperfine field of that order, which would split it.", "The remaining notes are on the crystal's structure and ground state.", "In our tests on oxides, the gap in r²SCAN with a U missed measured ones by 0.5 eV on average, and was about as often too wide as too narrow.", "With spin–orbit coupling a gap in r²SCAN+U is usually too narrow, so it needn't be nearer the real one than the gap without.", "r²SCAN+U can choose the wrong magnetic order, or give one to a crystal that really has none."], "caution": "Some of these results are doubtful; see the notes after them.", "structure": {"cell": {"a": 5.578, "b": 6.016, "c": 9.561, "beta": 124.68}, "sites": [["Bi", "4e", 0.2399, 0.043, 0.7521], ["Fe", "2a", 0, 0, 0], ["Hf", "2d", 0.5, 0, 0.5], ["O", "4e", 0.1319, 0.1743, 0.4467], ["O", "4e", 0.2778, 0.6982, 0.444], ["O", "4e", 0.3688, 0.0368, 0.2474]], "relaxed_in": "r²SCAN+U (U = 2.5 eV on Fe)", "starting_structure": "a calculated one from the Alexandria database"}, "values": {"sites": {"Bi": {"Vzz_1e21_V_per_m2": 11.2, "asymmetry": 0.95, "Vzz_axis": "at 72° to its shortest bond (to O)", "isotope": "209Bi", "quadrupole_coupling_size_MHz": 114, "highest_NQR_line_MHz": 17.5}, "Fe": {"Vzz_1e21_V_per_m2": 15.8, "asymmetry": 0.41}, "Hf": {"Vzz_1e21_V_per_m2": 4.18, "asymmetry": 0.55, "isotope": "177Hf", "quadrupole_coupling_size_MHz": 341, "highest_NQR_line_MHz": 70.7}, "O1": {"Vzz_1e21_V_per_m2": 2.34, "asymmetry": 0.21, "isotope": "17O", "quadrupole_coupling_size_MHz": 1.45, "highest_NQR_line_MHz": 0.431}, "O2": {"Vzz_1e21_V_per_m2": 1.94, "asymmetry": 0.17, "isotope": "17O", "quadrupole_coupling_size_MHz": 1.2, "highest_NQR_line_MHz": 0.358}, "O3": {"Vzz_1e21_V_per_m2": 4.34, "asymmetry": 0.49, "isotope": "17O", "quadrupole_coupling_size_MHz": 2.68, "highest_NQR_line_MHz": 0.771}}}, "ground_state": {"method": "r²SCAN+U", "program": "dft", "energy_above_hull_meV_per_atom": 71, "magnetic_order": "antiferromagnetic"}, "notes_on_the_results": {"notes": ["By Löwdin's projections, Bi's p orbital along the axis of Vzz holds 0.52 electrons, and the two across it 0.55 each on average. These counts move charge from anions to cations, so they compare only between sites with like neighbours, and to about 0.03 electron. In our tests an imbalance of under 0.2 electron followed the gradient poorly.", "Where the asymmetry is near 1, Vzz's sign and axis say little.", "The remaining notes are on the crystal's structure and ground state.", "The electrons with a U may settle in several states, and this is the lowest that a search found in this cell.", "The ground state's band edges weren't searched for again with spin–orbit coupling, so its gap with that may be too wide."]}, "run_times": {"this_property": ["r²SCAN+U single point with electric field gradients (40 atoms, 72 k-points, spin-polarised, 800 eV cutoff): 4.5 min on 16 vCPUs (AMD EPYC).", "r²SCAN+U single point (40 atoms, 72 k-points, spin-polarised): 2.6 min on 16 vCPUs (AMD EPYC).", "Together these used 1.9 vCPU-hours."]}}